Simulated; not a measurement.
{"formula": "MgSeO3", "space_group": "Pnma", "property": "point defect", "of": {"defect": "Eu on Mg's site"}, "method": {"name": "r²SCAN supercell at one k-point, searched from several starting structures in PBEsol, corrected for its size, and set against HSE06's band edges", "program": "VASP 6.6.1, with our DFT code for the band edges and the permittivity, and pydefect 0.10.1 for the correction", "known_error": "Levels of a 4f shell weren't checked against measurement, but in r²SCAN Eu's lay 1.1 and 2.9 eV nearer the valence band, in two crystals, than an empirical model of spectra puts them; formation energies were 0.5 eV off for Schottky and Frenkel pairs, nearly all in halides, and a like calculation of neutral oxygen vacancies was 0.8 eV off."}, "notes": ["Charges from +3 to −3 were calculated, in a supercell of 80 atoms whose images lie 10.0 Å apart. There, at one mean-value k-point, away from Γ, VASP relaxed 27 defect structures with PBEsol, and then, with r²SCAN, the best at each charge that the defect held. A relaxation stops, often at its first step in the second functional, once it is predicted to gain under 4 meV more in the first or 8 meV in the second, and that gain is counted. One that runs out of steps may have up to 50 meV left. The size correction (after Kumagai and Oba) uses a static permittivity of 7.2 to 10.6 by axis.", "Where Eu has a partly filled d or f shell, its levels are less sure, since r²SCAN misplaces such a shell. Spin–orbit coupling is left out, though it is strong in the f shell of Eu.", "The remaining notes are on the crystal's structure and ground state.", "A real form can lie above another if it is made at high pressure or temperature. DFT can also misrank two forms, as r²SCAN puts rutile above anatase, and hcp Co above bcc.", "The gap in r²SCAN is typically 20 to 30% too narrow, by our tests."], "caution": "Some of these results are doubtful; see the notes after them.", "values": {"host_band_gap_eV": 5.61, "stable_charges": [1, 0, -2], "further_charges_may_be_stable": true, "transition_levels": [{"charges": "+1/0", "above_valence_band_eV": 2.39, "below_conduction_band_eV": 3.23}, {"charges": "0/-2", "above_valence_band_eV": 4.11, "below_conduction_band_eV": 1.5}], "formation_energy_with_fermi_level_at_valence_band_top_eV": {"+1": -0.89, "0": 1.5, "-1": 6.02, "-2": 9.72}, "formation_energy_with_fermi_level_in_mid_gap_eV": 1.5, "growth_for_these_energies": {"favours_the_defect": "most", "chemical_potentials_from_elements_at_0_K_eV": {"Eu": -6.07, "Mg": -4.54}, "in_equilibrium_with": ["elemental Se", "solid MgO from the Materials Project", "solid Eu₂(SeO₃)₃ (structure by analogy)"]}, "unpaired_electrons": {"+1": 6, "0": 7, "-2": 7}, "capture_of_a_carrier": {"charge_before": 1, "captures": "electron", "zero_phonon_line_eV": 3.23, "relaxation_energy_eV": 0.67, "mean_phonon_energy_meV": 68, "huang_rhys_factor": 9.8, "classical_barrier_to_nonradiative_capture_eV": 2.45, "emission_peak_if_radiative_eV": 2.56, "emission_width_at_300_K_eV": 0.54}}, "structure": {"cell": {"a": 5.933, "b": 7.663, "c": 5.004}, "sites": [["Mg", "4a", 0, 0, 0], ["Se", "4c", 0.0224, 0.25, 0.4819], ["O", "4c", 0.0691, 0.25, 0.8208], ["O", "8d", 0.1825, 0.0787, 0.3619]], "relaxed_in": "r²SCAN", "starting_structure": "a calculated one from the Materials Project"}, "ground_state": {"method": "r²SCAN", "program": "our DFT code", "energy_above_hull_meV_per_atom": 37, "magnetic_order": "none"}, "notes_on_the_results": {"notes": ["Aligned by the mean electrostatic potential, HSE06's valence-band top lies 0.59 eV below r²SCAN's, and its conduction-band bottom 0.39 eV above r²SCAN's, whose gap is 4.63 eV with the supercell's settings. Unless it is said below, a deep level stays put while those edges move, so its depth changes by that edge's shift.", "The level (0/−2) takes more than one electron at once (negative U), and there the charge −1 lies 0.41 eV higher.", "At a charge of +1, with six unpaired electrons and 97% of the atoms' spin on one Eu, it has 6 O at 2.28 to 2.37 Å, where Mg had 6 O at 2.09 to 2.19 Å. At a charge of 0, with seven unpaired electrons and 98% of the atoms' spin on one Eu, it has 6 O at 2.38 to 2.44 Å, where Mg had 6 O at 2.09 to 2.19 Å. At a charge of −2, with seven unpaired electrons and 97% of the atoms' spin on one Eu, it has 6 O at 2.27 to 2.53 Å, where Mg had 6 O at 2.09 to 2.19 Å, and one O atom has moved 1.1 Å towards the defect's site. At a charge of −3, with eight unpaired electrons and 88% of the atoms' spin on one Eu, it has 6 O at 2.30 to 2.51 Å, where Mg had 6 O at 2.09 to 2.19 Å, and one O atom has moved 1.1 Å towards the defect's site.", "At a charge of +1 the defect can capture an electron from the conduction-band bottom, which frees 3.23 eV. The atoms then move, by 1.3 amu^½ Å in mass-weighted distance, and give 0.67 eV to phonons, so the emission peaks at 2.56 eV. Of that relaxation, 0.34 eV is the correction for the cell's size, mostly for the ions' polarisation beyond it. The motion and its forces are only those within the cell. By the forces that set off that motion, the phonons' mean energy is 68 meV, and so the Huang–Rhys factor is 9.8. That makes the band 0.50 eV wide at half its height in the cold, and 0.54 eV at 300 K. The two states' parabolas cross 2.5 eV up, which is the classical barrier to capture without light. Any error in HSE06's gap passes into these energies. Stiff modes rule the phonons' mean energy, so the Huang–Rhys factor is a lower bound. This isn't the light of a transition within Eu's own d or f shells, which wasn't calculated. The electron is taken from its band's edge, though by this method it first traps itself in this crystal, by 1.50 eV, which would lower the zero-phonon line by as much. In our tests in GaN, this method's emission peaks were 0.15 to 0.9 eV too low.", "At a charge of −3, but for the move of the conduction-band bottom to HSE06's, electrons are bound hardly more deeply than in the perfect crystal, if at all, and may lie on the host. So that charge isn't counted. Whether a charge more negative than −2 is stable isn't known, since that turns on an energy that this method can't give.", "These numbers aren't settled, and are only for information. With the Fermi level at the valence-band top, the formation energy came out at 15.11 eV at a charge of −3. Counted from the valence-band top, the runs put the level (−2/−3) at 5.40 eV.", "O₂ is taken as no richer than at 1000 K and 1 bar, and all else is at 0 K. With the Fermi level less than 0.89 eV above the valence-band top, or less than 0.76 eV below the conduction-band bottom, its energy is below zero, so it would form until it had pushed the Fermi level back.", "By this method, the last electron at a charge of −2 is bound hardly more deeply, if at all, than one that traps itself in the perfect crystal, which gains 1.50 eV with its self-interaction avoided. So it may belong or pass to the host, and that charge may not be stable. Each charge's spin was set by Hund's rule. Only the nearest neighbours are listed, so longer bonds may be left out. HSE06 often makes so wide a gap too narrow, by a few tenths of an eV or, in the widest, by over 2 eV, so levels may lie further from one edge or both than is given, and one just inside the true gap may be missed. The edges' error also passes into the formation energies of charged states, and of those with a shallow or localised carrier.", "The remaining notes are on the crystal's structure and ground state.", "The crystal lies 37 meV per atom above another structure of this formula, one built by analogy with a form of NiSeO₃, in space group C2/c."]}, "run_times": {"this_property": ["Our DFT code, r²SCAN single point (20 atoms, 54 k-points): 10 s on 4 vCPUs (AMD EPYC).", "Our DFT code, HSE06 single point with band energies (20 atoms, 24 k-points, bands at 2 k-points): 53 s on 16 vCPUs (AMD EPYC).", "Our DFT code, r²SCAN single point with band energies (20 atoms, 96 k-points, bands at 4 k-points): 14 s on 4 vCPUs (AMD EPYC).", "Our DFT code, r²SCAN DFPT Γ-point phonons, permittivity and Born charges with their ground state (20 atoms, 54 k-points, further k-points of its own for the field's response): 34 s on 16 vCPUs (AMD EPYC).", "pydefect, finite-size charge corrections, 30 runs: 2 to 3 s each on 4 vCPUs, summing to 65 s.", "Its runs, timed or not, include those on the perfect crystal, and any on an element, but not those behind its hull of competing phases."]}}